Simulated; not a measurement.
{"formula": "EuRu2Si2", "space_group": "I4/mmm", "property": "relaxed structure and formation energy", "method": {"name": "r²SCAN", "program": "dft", "known_error": "On alloys and other crystals with few anions or none in our tests, it missed measured formation enthalpies by 0.05 eV per atom and volumes by 1.5% on average. Its competing phases and elements may have used one too. Put on one zero, their energies agreed within 0.13 meV per atom in nine of ten, but about one magnetic run in fifty ended in another state."}, "notes": ["A learned potential took the relaxation's first steps, and DFT finished it. No distortion of lower symmetry was looked for, except any that an order of spins or orbitals brings, so the crystal may be unstable against one.", "The hull is built from a list of measured and predicted phases of these elements, in the same method. Most of those were relaxed by a learned potential and then loosely by DFT, which in a few left the potential's cell as it was.", "In our tests the cohesive energies of 22 transition metals missed by 0.4 eV per atom on average, and a compound carries its elements' errors in proportion.", "The states at the Fermi level are averaged over about 0.1 eV.", "Our list of phases has no other structure of this formula, so none was compared.", "r²SCAN puts Eu's filled 4f levels too high, which narrows the gap of a compound of divalent Eu or closes it, and its volume can be 5% too small. It also binds trivalent Eu too weakly, by about 0.6 eV for each Eu atom beyond its usual error, in our test against measurement.", "r²SCAN can choose the wrong magnetic order in a metal."], "values": {"formation_energy_eV_per_atom": -0.821, "energy_above_hull_meV_per_atom": 0, "cohesive_energy_eV_per_atom": 5.64, "band_gap_eV": 0.0, "states_at_fermi_level_per_eV_per_atom": 0.66, "unenhanced_sommerfeld_coefficient_mJ_per_K2_per_mol_of_atoms": 1.56, "density_g_per_cm3": 7.84, "volume_Å3_per_atom": 17.39, "magnetic_order": "ferromagnetic", "kind_of_order_is_decided_in_this_method": true, "net_moment_μB_per_formula_unit": 7.0, "dimensions_of_bonding": 3, "is_polar": false, "nearest_neighbours_Å": {"Ru–Si": 2.37, "Eu–Ru": 3.23}, "neighbours": {"Eu": "8 Ru at 3.23 Å and 8 Si at 3.28 Å [2 more Si at 3.54 Å]", "Ru": "4 Si at 2.37 Å, 4 Ru at 2.97 Å and 4 Eu at 3.23 Å", "Si": "4 Ru at 2.37 Å, 1 Si at 2.74 Å and 4 Eu at 3.28 Å [1 more Eu at 3.54 Å]"}, "lowest_mixture_of_other_formulas": [{"formula": "EuRuSi", "space_group": "P4/nmm", "share_of_atoms": 0.6, "formation_energy_eV_per_atom": -0.732, "structure_is_by_analogy": true}, {"formula": "RuSi", "space_group": "P2_13", "share_of_atoms": 0.4, "formation_energy_eV_per_atom": -0.66, "structure_is_from": "the Materials Project"}], "energy_above_that_mixture_meV_per_atom": -118}, "structure": {"cell": {"a": 4.206, "c": 9.829}, "sites": [["Eu", "2a", 0, 0, 0], ["Ru", "4d", 0, 0.5, 0.25], ["Si", "4e", 0, 0, 0.3604]], "relaxed_in": "r²SCAN", "before_relaxation": {"source": "a calculated one from the Materials Project", "space_group": "I4/mmm", "cell": {"a": 4.21, "c": 9.85}, "sites": [["Eu", "2a", 0, 0, 0], ["Ru", "4d", 0, 0.5, 0.25], ["Si", "4e", 0, 0, 0.3601]]}}, "notes_on_the_results": {"notes": ["The formation energy is relative to distorted bcc Eu (antiferromagnetic in r²SCAN), hcp Ru and diamond Si.", "The relaxed crystal is itself among the listed phases, one from the Materials Project, and the Materials Project or the COD lists a sample in its space group."]}, "run_times": {"relaxation_and_ground_state": ["r²SCAN single point, 6 runs (spin-polarised): from 7 s (5 atoms, 576 k-points, light settings) to 16 s (5 atoms, 1,125 k-points) on 4 vCPUs, summing to 71 s.", "r²SCAN single point, 3 runs (spin-polarised): from 8 s (10 atoms, 256 k-points, light settings) to 16 s (20 atoms, 144 k-points, light settings) on 16 vCPUs (AMD EPYC), summing to 37 s.", "r²SCAN relaxation, 2 runs (spin-polarised, 5 steps): 9 s (5 atoms, 512 k-points) and 23 s (10 atoms, 576 k-points) on 16 vCPUs (AMD EPYC).", "r²SCAN single point with band energies (5 atoms, 1,125 k-points, bands at 284 k-points, spin-polarised): 11 s on 16 vCPUs (AMD EPYC).", "Together these used 26 vCPU-minutes."]}}